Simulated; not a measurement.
{"formula": "LuH3", "space_group": "P-3c1", "property": "surface energy and work function", "of": {"face": "(1 0 -1 1)", "termination": "2 H, with H at 0.31 Å, Lu at 0.58 Å, LuH3 at 1.24 Å, Lu at 1.90 Å, 2 H at 2.04 Å, H at 2.17 Å, H at 2.35 Å, 2 H at 2.49 Å, Lu at 2.62 Å and LuH2 at 3.25 Å beneath it as cut"}, "method": {"name": "r²SCAN on a slab", "program": "dft", "known_error": "In our r²SCAN tests, work functions were 0.2 eV too low on average and up to 0.7 (37 faces of 16 crystals), and five elements' mean surface energies within 21% of measurement; compounds' are untested."}, "notes": ["The surface stress is rough: in our test on one face of a metal, it went from 0.8 to 1.9 N/m with the mesh and the thickness.", "The cut isn't flat, but goes round some atoms.", "The slab is bare and stoichiometric. A learned potential (PET-OMat) chose its cut and starting positions, from which r²SCAN relaxed it. A reconstruction may have been missed, and no other thickness was tried."], "caution": "Some of these results are doubtful; see the notes after them.", "values": {"surface_energy_J_per_m2": 1.16, "work_function_eV": null, "tensile_surface_stress_averaged_over_directions_N_per_m": 0.8, "outer_atoms_move_out_from_slab_middle_A": {"H": {"least": -0.19, "greatest": 0.09}}}, "structure": {"cell": {"a": 6.101, "c": 6.387}, "sites": [["Lu", "6f", 0.3381, 0, 0.25], ["H", "2a", 0, 0, 0.25], ["H", "4d", "1/3", "2/3", 0.1883], ["H", "12g", 0.0345, 0.3546, 0.9104]], "relaxed_in": "r²SCAN", "starting_structure": "a calculated one from the Materials Project", "slab": {"atoms": 72, "thickness_A": 12.2, "surface_cell": {"a": 6.1, "b": 8.83, "gamma": 69.8}}}, "ground_state": {"method": "r²SCAN", "program": "dft", "energy_above_hull_meV_per_atom": 0, "magnetic_order": "none"}, "notes_on_the_results": {"notes": ["The crystal has next to no gap, but the slab has one of 1.10 eV, and its Fermi level is taken at the middle of that. So its levels are unreliable, and aren't given as values.", "The cut breaks 35.6 Lu–H (2.06 to 2.45 Å) and 15.8 Lu–Lu (3.50 to 3.57 Å) bonds per nm², besides 4.0 H–H (2.08 Å) contacts, for the two new faces together.", "The remaining notes are on the crystal's structure and ground state.", "The ground state's bands, in r²SCAN, touch or overlap only slightly, and that functional can close a real gap."]}, "run_times": {"this_property": ["The learned potential PET-OMat, first guess at the structure, which DFT may not use (24 atoms): 9 s on 4 vCPUs (Intel Xeon).", "The learned potential PET-OMat, screening and relaxations of candidate slabs, 4 runs: from 2.2 min (at most 112 atoms, 1 face) to 6.0 min (at most 200 atoms, 4 faces) on 16 vCPUs (AMD EPYC), summing to 16 min.", "r²SCAN relaxation in a fixed cell, 3 runs (cell with vacuum): from 27 s (48 atoms, 36 k-points, 4 steps) to 1.7 min (72 atoms, 30 k-points, 5 steps) on 16 vCPUs, summing to 2.6 min.", "r²SCAN single point, 6 runs: from 11 s (24 atoms, 891 k-points) to 70 s (72 atoms, 63 k-points, cell with vacuum) on 16 vCPUs, summing to 3.3 min.", "r²SCAN single point with band energies, 3 runs (cell with vacuum): from 19 s (48 atoms, 81 k-points, bands at 8 k-points) to 86 s (72 atoms, 63 k-points, bands at 20 k-points) on 16 vCPUs (AMD EPYC), summing to 2.4 min.", "Together these used 6.5 vCPU-hours.", "These runs were for 3 cuts of its faces together."]}}